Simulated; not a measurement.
{"formula": "MgRhPdSb", "space_group": "F-43m", "property": "band gap", "method": {"name": "HSE06, without phonons or spin–orbit coupling", "program": "dft", "known_error": "In our tests HSE06 closed several narrow gaps, of up to 0.3 eV, and an optical one of 0.75 eV. A zero can also be false where the real crystal has a lower symmetry."}, "structure": {"cell": {"a": 6.395}, "sites": [["Mg", "4a", 0, 0, 0], ["Rh", "4c", 0.25, 0.25, 0.25], ["Pd", "4d", 0.75, 0.75, 0.75], ["Sb", "4b", 0.5, 0.5, 0.5]], "relaxed_in": "r²SCAN", "starting_structure": "a calculated one from the Alexandria database"}, "values": {"band_gap_eV": 0.0, "band_gap_with_spin_orbit_eV": null}, "ground_state": {"method": "r²SCAN", "program": "dft", "energy_above_hull_meV_per_atom": 109, "band_gap_eV": 0.0, "band_gap_with_spin_orbit_eV": 0.0, "magnetic_order": "none"}, "notes_on_the_results": {"notes": ["HSE06 with spin–orbit coupling wasn't run, since so plain a metal would have no gap with it either."]}, "run_times": {"this_property": ["HSE06 single point with band energies (4 atoms, 6×6×6 k-mesh, bands at 3 k-points): 11 s on 16 vCPUs (AMD EPYC)."]}}